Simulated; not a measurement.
{"formula": "Pu2OBr8", "space_group": "Immm", "property": "relaxed structure and formation energy", "method": {"name": "r²SCAN+rVV10", "program": "dft", "known_error": "On compounds of Pa to Cm in our tests, with or without rVV10, it missed over 50 measured formation enthalpies by 0.07 to 0.08 eV per atom and 147 volumes by 2.2% on average."}, "notes": ["A learned potential took the relaxation's first steps, and DFT finished it. No distortion of lower symmetry was looked for, except any that an order of spins or orbitals brings, so the crystal may be unstable against one.", "The values with spin–orbit coupling rest on a further run, with no atom moved and the spins started along c. All the others leave it out. With Pa to Cm we haven't tested the coupling's effect on the formation energy against measurement, and it can differ much between functionals and between programs.", "The hull is built from a list of measured and predicted phases of these elements, in the same method. Most of those were relaxed by a learned potential and then loosely by DFT, which in a few left the potential's cell as it was.", "In our tests the cohesive energies of Th to Cm missed by up to 1 eV per atom.", "The density takes Pu's mass number as 244.", "A label such as Br1 counts that element's sites, in the structure's order.", "Our list of phases has no other structure of this formula, so none was compared.", "A partly filled 5f shell has several states in r²SCAN, and a calculation can end in one that is up to 0.1 eV per atom above the lowest, with another gap and another ranking of the magnetic orders.", "The moments on plutonium are the spins alone, without the orbital moment, which opposes the spin and is usually as large or larger. The real moments on plutonium, and their order, may be quite different, or they may vanish.", "Plutonium has no stable isotope, so this crystal is radioactive.", "Its gap is called direct or indirect in the zone of the magnetic cell, which is twice as large as the crystal's primitive cell and folds its bands. r²SCAN puts the filled 5f levels of plutonium too high and the empty ones too low, so the real gap may be much wider than r²SCAN's, as it was by 1.5 to 2 eV in our tests of three dioxides.", "r²SCAN+rVV10 can choose the wrong magnetic order, or give one to a crystal that really has none."], "caution": "Some of these results are doubtful; see the notes after them.", "structure": {"cell": {"a": 5.621, "b": 10.431, "c": 13.416}, "sites": [["Pu", "4i", 0, 0, 0.1509], ["O", "2a", 0, 0, 0], ["Br", "4i", 0, 0, 0.3481], ["Br", "4j", 0.5, 0, 0.1408], ["Br", "8l", 0, 0.2517, 0.1463]], "relaxed_in": "r²SCAN+rVV10", "before_relaxation": {"source": "a calculated one from the Alexandria database", "space_group": "Immm", "cell": {"a": 5.662, "b": 11.055, "c": 15.522}, "sites": [["Pu", "4i", 0, 0, 0.1311], ["O", "2a", 0, 0, 0], ["Br", "4i", 0, 0, 0.3022], ["Br", "4j", 0.5, 0, 0.1319], ["Br", "8l", 0, 0.2401, 0.1304]]}}, "values": {"formation_energy_eV_per_atom": -1.373, "energy_above_hull_meV_per_atom": 201, "cohesive_energy_eV_per_atom": 3.38, "band_gap_eV": 0.54, "gap_is_direct": false, "least_direct_gap_eV": 0.59, "density_g_per_cm3": 4.83, "volume_Å3_per_atom": 35.75, "magnetic_order": "antiferromagnetic", "kind_of_order_is_decided_in_this_method": true, "net_moment_μB_per_formula_unit": 0.0, "formation_energy_with_spin_orbit_eV_per_atom": -1.42, "band_gap_with_spin_orbit_eV": 0.47, "dimensions_of_bonding": 1, "is_polar": false, "nearest_neighbours_Å": {"Pu–O": 2.02, "Pu–Br": 2.63}, "neighbours": {"Pu": "1 O at 2.02 Å and 5 Br (2 at 2.63, 1 at 2.64 and 2 at 2.81 Å) [PuOBr₅ octahedron]", "O": "2 Pu at 2.02 Å (180° apart)", "Br1": "1 Pu at 2.64 Å", "Br2": "2 Pu at 2.81 Å (174° apart)", "Br3": "1 Pu at 2.63 Å"}, "lowest_mixture_of_other_formulas": [{"formula": "PuBr4", "space_group": "C2/c", "share_of_atoms": 0.682, "formation_energy_eV_per_atom": -1.583, "structure_is_by_analogy": true}, {"formula": "Br2", "share_of_atoms": 0.182}, {"formula": "PuO2", "space_group": "Fm-3m", "share_of_atoms": 0.136, "formation_energy_eV_per_atom": -3.627, "structure_is_from": "the Materials Project"}], "energy_above_that_mixture_meV_per_atom": 201}, "notes_on_the_results": {"notes": ["The crystal's relaxation moved far from the starting structure.", "Through its 1 O and 5 Br, Pu shares corners with 3 Pu (Pu–O/Br–Pu 174 to 180°).", "The strongest bonds, judged by their lengths, form chains, and the shortest contact between those is Br–Br at 3.82 Å.", "The formation energy is relative to distorted δ-Pu (not its usual form, antiferromagnetic in r²SCAN+rVV10, unlike the real metal), O₂ molecules and solid Br₂.", "In its magnetic order, a distortion strains the crystal by up to 0.4% and shifts atoms by up to 0.05 Å, which is averaged out in the structure that is given.", "Spin–orbit coupling changes the gap by at most a third, and on average narrows the direct gaps by under a third of the least one, so the bands are taken not to be inverted by it."]}, "run_times": {"relaxation_and_ground_state": ["The learned potential PET-OMat, first guess at the structure, which DFT may not use (11 atoms): 13 s on 4 vCPUs (Intel Xeon).", "r²SCAN+rVV10 single point, 3 runs (11 atoms, spin-polarised): from 63 s (45 k-points, light settings) to 1.9 min (24 k-points) on 4 vCPUs (Intel Xeon), summing to 4.2 min.", "r²SCAN+rVV10 single point, 22 runs (spin-polarised): from 12 s (11 atoms, 72 k-points, light settings) to 7.7 min (22 atoms, 40 k-points, light settings) on 16 vCPUs, summing to 26 min.", "r²SCAN+rVV10 relaxation, 7 runs (spin-polarised): from 21 s (11 atoms, 45 k-points, 2 steps) to 7.3 min (22 atoms, 30 k-points, 9 steps) on 16 vCPUs, summing to 27 min.", "r²SCAN+rVV10 single point with band energies, 3 runs (22 atoms, spin-polarised): from 47 s (25 k-points, bands at 12 k-points) to 2.7 min (80 k-points, bands at 68 k-points) on 16 vCPUs (AMD EPYC), summing to 6.0 min.", "r²SCAN+rVV10+SOC single point with band energies, 2 runs (22 atoms, 25 k-points): 6.0 min (bands at 12 k-points) and 27 min (with a search for the band edges over many further k-points) on 16 vCPUs (AMD EPYC).", "Together these used 25 vCPU-hours."]}}